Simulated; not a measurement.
{"step": "Si• + HF → Si–F + H", "site": "a dangling bond on Si, backed by three N", "place": "5.1 Å into the amorphous Si₃N₄ from interface 2, the N face, (000-1), of Al₀.₂₅Ga₀.₇₅N under Si₃N₄", "stack": "Si₃N₄ on the polar faces of Al₀.₂₅Ga₀.₇₅N", "series": ["a molecule that passivates one dangling bond and frees an H atom (at H166, a dangling bond on Si, backed by three N) in a stack of Si₃N₄ on the polar faces of Al₀.₂₅Ga₀.₇₅N, by the molecule", "the step X• + HF → X–F + H (X is the site's own atom), at the dangling bonds in a stack of Si₃N₄ on the polar faces of Al₀.₂₅Ga₀.₇₅N", "X• + HF → X–F + H (X is the site's own atom), at the dangling bond that H166 leaves in a stack of Si₃N₄ on the polar faces of Al₀.₂₅Ga₀.₇₅N, and in stacks of the same bonding, by the channel's share of Al"], "model": "The clean cell has 292 atoms and is 11.5 × 11.5 Å in the plane. It repeats 12 Å of Al₀.₂₅Ga₀.₇₅N and 11 Å of amorphous Si₃N₄, with no vacuum. In the plane the Al₀.₂₅Ga₀.₇₅N has r²SCAN's lattice constant of GaN (a = 3.184 Å). About a quarter of each plane's cations are Al, at random, but its band edges are an ordered alloy's. The film is one small network of about 3.0 g/cm³, which stands in for the glass. 10% of its atoms are H, which its band edges and permittivity leave out. Interface 1 has ten Ga–N and three Al–N bonds to the film. Interface 2 has seven N–Si bonds to the film, with three threefold N atoms left unbonded to it. Both faces' bonding was chosen by counting electrons, to fill every bond and to offset the crystal's polarisation. In r²SCAN the highest filled level, which lies mostly on N in the film, is 0.5 eV over the channel's valence edge. The cell has one twofold N atom, five fourfold N atoms and one fivefold Si atom. The cell has the bonds of a model of Si₃N₄ on the polar faces of GaN. That is one of 48 networks that were annealed by switching bonds under a model of springs, with 21 H atoms on chosen sorts of site. The learned potential PET-MAD relaxed the lowest, and r²SCAN chose among eight for a low energy, a clean gap, a small field in the channel and a usual density. The cell was aged until 47 anneals and pushes with PET-MAD proposed nothing that r²SCAN put 0.01 eV lower. r²SCAN then relaxed its atoms and its period. A real interface has many local structures, and this is only one.", "method": "Plane-wave PAW DFT in our DFT code, with waves that fade out about a cutoff of 510 eV and end at 561, the one k-point (¼, ¼, ¼) and 0.01 eV of Gaussian smearing. A model of springs sketched routes for this step, with its possible partners and the sides from which they meet. PET-MAD and another learned potential followed those, and proposed 4 routes. The meta-GGA r²SCAN took a single point at each one's top, and relaxed the ends of the lowest 1, with all atoms free in a fixed lattice. It ran a climbing-image nudged elastic band of five inner images on 1 of them. The screened hybrid HSE06 then relaxed that route's ends and band again. The values in the double range-separated hybrid HISS and the long-range corrected hybrid LC-ωPBE are single points on HSE06's structures. The values in r²SCAN+rVV10 and the GGA RPBE are single points on r²SCAN's structures. The periodic images of each stage's fitted dipole are removed by this study's own model of layered dielectrics. Every functional's start, top and end were solved with a search for lower electronic states. This is one step at one site of one model, and another mechanism can be lower. The energies have no vibrations, tunnelling or temperature.", "known_errors": "Against 10 measured activation energies of H₂'s reaction with dangling bonds and of the H's loss, with zero-point terms, HSE06 was 0.35 eV off on average (16% of their size). That missed our marks, but beat predicting no change between like cases. The others' mean misses were: HISS 0.36 eV (17%), r²SCAN 0.39 eV (18%). At the Si and Ge of a channel, its barriers counted from H₂ in the gas were on average 0.33 eV too low (21%), and its energies to free an H atom 0.48 eV too high (18%). Some of the measured barriers count from H₂ dissolved in the oxide, which could move that first error by 0.1 eV (6%) either way. Those are all in Si, SiGe, SiC or SiO₂, and no other material's, passivant's or step's energy was checked. In 162 cases drawn at random, a wider search from another seed found a top over 0.1 eV lower in r²SCAN for 11, by up to 1.05 eV (65% of its barrier). In 124 cases, VASP's r²SCAN barrier on the same structures differed by 0.01 eV on average (0.9%). A site alone was relaxed once from the clean stack's structure, with no search for lower forms. ", "notes": ["In HSE06 and r²SCAN the start reacted as it relaxed, so it was relaxed again with Si165–F293 held apart, at about a learned potential's distance. It is no minimum, and energies that count from it depend on that distance.", "In HSE06 the path from the end has to climb at least 1.42 eV out of a well past the top, which is more than its barrier. So no rate is given that way.", "In HSE06 and r²SCAN the top still has the end's bonds unstretched. They change between other images, where a top of their own wasn't climbed, and could be higher.", "In HSE06 the path passes a well of at least 1.42 eV, so it is more than one step, and only one of its tops was climbed.", "In HSE06 the path dips at least 1.42 eV under its start on that side of the top, so the barrier from that dip is higher.", "In r²SCAN the path from the end has to climb at least 1.57 eV out of a well past the top, which is more than its barrier. So no rate is given that way.", "In r²SCAN the path passes a well of at least 1.57 eV, so it is more than one step, and only one of its tops was climbed.", "In r²SCAN the path dips at least 1.57 eV under its start on that side of the top, so the barrier from that dip is higher.", "The two paths differ in whether N236–H294 changes, so some of the functionals' spread may come from that."], "conventions": "The reaction energy is the end's less the start's. Each is this route's own local minimum, with the reactants or the products side by side, and their lowest form can lie well under it. Atoms keep their numbers in the clean stack, but for added ones and the site's own H, which follow those, and z runs across the layers. Each near atom is given in one periodic image, so a bond may cross the cell's edge. An IAO charge is an atom's charge in our DFT code's intrinsic atomic orbitals.", "bonds_in_HSE06": {"broken": ["F293–H294"], "formed": ["Si165–F293"]}, "barrier_eV": {"HSE06": 0.34, "HISS": 0.38, "LC-ωPBE": 0.43, "r²SCAN": 0.15, "r²SCAN+rVV10": 0.13, "RPBE": 0.27}, "reverse_barrier_eV": {"HSE06": 0.63, "HISS": 0.81, "LC-ωPBE": 0.87, "r²SCAN": 0.56, "r²SCAN+rVV10": 0.55, "RPBE": 0.37}, "reaction_energy_eV": {"HSE06": -0.29, "HISS": -0.43, "LC-ωPBE": -0.44, "r²SCAN": -0.41, "r²SCAN+rVV10": -0.42, "RPBE": -0.1}, "eV over the neutral dangling bond alone and HF in the gas": {"start": {"HSE06": -0.04, "HISS": -0.11, "LC-ωPBE": -0.07, "r²SCAN": -0.25, "r²SCAN+rVV10": -0.44, "RPBE": 0.39}, "top": {"HSE06": 0.3, "HISS": 0.27, "LC-ωPBE": 0.36, "r²SCAN": -0.1, "r²SCAN+rVV10": -0.31, "RPBE": 0.66}, "end": {"HSE06": -0.33, "HISS": -0.53, "LC-ωPBE": -0.51, "r²SCAN": -0.66, "r²SCAN+rVV10": -0.86, "RPBE": 0.29}}, "eV over the neutral passivated site alone and a free H atom": {"start": {"HSE06": 0.51, "HISS": 0.62, "LC-ωPBE": 0.65, "r²SCAN": 0.43, "r²SCAN+rVV10": 0.34, "RPBE": 0.47}, "top": {"HSE06": 0.84, "HISS": 1.0, "LC-ωPBE": 1.07, "r²SCAN": 0.58, "r²SCAN+rVV10": 0.48, "RPBE": 0.74}, "end": {"HSE06": 0.21, "HISS": 0.2, "LC-ωPBE": 0.21, "r²SCAN": 0.02, "r²SCAN+rVV10": -0.08, "RPBE": 0.37}}, "reaction_energy_between_the_separated_parts_eV": {"HSE06": -0.54, "HISS": -0.73, "LC-ωPBE": -0.72, "r²SCAN": -0.68, "r²SCAN+rVV10": -0.79, "RPBE": -0.08}, "agreement_of_the_functionals": {"spread_of_the_barrier": "0.30 eV, or 88% of HSE06's barrier", "all_give_the_reaction_energy_one_sign": true}, "paths": {"HSE06": {"distance_along_it_angstrom": [0.0, 0.8, 1.55, 2.16, 2.97, 3.85, 4.88], "uncorrected_energy_eV": [0.0, -0.71, -1.05, -1.42, 0.34, -0.24, -0.29], "lengths_angstrom": {"Si165–F293": [2.68, 1.83, 1.63, 1.59, 1.58, 1.58, 1.58], "F293–H294": [1.0, 1.52, 1.9, 2.05, 2.26, 2.49, 2.65]}}, "r²SCAN": {"distance_along_it_angstrom": [0.0, 0.95, 1.97, 2.77, 3.49, 4.06, 4.69], "uncorrected_energy_eV": [0.0, -0.99, -1.57, 0.15, -0.35, -0.37, -0.41], "lengths_angstrom": {"Si165–F293": [2.68, 1.7, 1.6, 1.58, 1.58, 1.58, 1.58], "N236–H294": [1.42, 1.03, 1.02, 1.41, 2.16, 2.33, 2.57], "F293–H294": [1.02, 1.73, 2.06, 2.24, 2.42, 2.63, 2.67]}}}, "hydrogen's_vibrations_in_r²SCAN": {"moving_atoms_with_all_others_held": ["H294"], "harmonic_modes_per_cm": {"start": [1039, 1125, 2141], "top": ["1887i", 527, 759], "end": [301, 379, 519]}, "zero_point_energy_to_add_eV": {"barrier": {"H": -0.187, "D": -0.132}, "reverse_barrier": {"H": 0.005, "D": 0.004}, "reaction_energy": {"H": -0.193, "D": -0.136}}}, "electrons_in_HSE06": {"gap of Al₀.₂₅Ga₀.₇₅N, eV": 3.72, "start": {"iao_charges": {"F293": -0.54, "H294": 0.41, "Si165": 1.11}, "hirshfeld_spins": {"Si165": 0.52, "N252": 0.08}, "localised orbitals over the valence edge of Al₀.₂₅Ga₀.₇₅N": [{"eV": 1.64, "spin": "up", "filling": 1.0, "largest_shares": {"Si165": 0.44, "N252": 0.09}}, {"eV": 4.31, "spin": "down", "filling": 0.0, "largest_shares": {"Si165": 0.39, "N252": 0.08, "Si212": 0.06}}]}, "top": {"iao_charges": {"F293": -0.52, "H294": 0.02, "Si165": 1.6}, "hirshfeld_spins": {"H294": 0.3, "N236": 0.14, "Si234": 0.05}, "localised orbitals over the valence edge of Al₀.₂₅Ga₀.₇₅N": [{"eV": 4.38, "spin": "up", "filling": 1.0, "largest_shares": {"H294": 0.36, "N236": 0.15}}]}, "end": {"iao_charges": {"F293": -0.52, "H294": -0.02, "Si165": 1.61}, "hirshfeld_spins": {"H294": 0.66}, "localised orbitals over the valence edge of Al₀.₂₅Ga₀.₇₅N": [{"eV": 4.84, "spin": "down", "filling": 0.0, "largest_shares": {"H294": 0.32}}]}}, "ends_in_HSE06": {"start": [{"atom": "F293", "bonds_angstrom": {"H294": 0.999}}, {"atom": "H294", "bonds_angstrom": {"F293": 0.999}}, {"atom": "Si165", "bonds_angstrom": {"N287": 1.702, "N257": 1.72, "N252": 1.753}, "bond_angles_degrees": [97.1, 104.9, 117.1]}], "end": [{"atom": "F293", "bonds_angstrom": {"Si165": 1.58}}, {"atom": "H294", "bonds_angstrom": {}}, {"atom": "Si165", "bonds_angstrom": {"F293": 1.58, "N287": 1.672, "N257": 1.688, "N252": 1.722}, "bond_angles_degrees": [101.3, 106.6, 108.1, 109.9, 113.0, 117.9]}]}, "near_atoms_in_HSE06_angstrom": {"start": {"H294": [-0.04, 0.2, 0.4], "N236": [-1.41, -0.22, 0.15], "F293": [0.95, 0.17, 0.52], "Si214": [-1.55, -0.42, -1.61], "H158": [0.45, -1.65, -1.84], "Si191": [-1.58, -1.72, 1.07], "N284": [-0.4, 2.61, -0.04], "N157": [-0.51, -1.92, -2.06], "H170": [2.85, -0.05, 0.4], "Si234": [-2.69, 0.35, 1.28], "H178": [0.33, -2.97, 1.14], "N169": [3.2, -0.75, -0.24], "N177": [-0.41, -2.69, 1.79], "N239": [-2.03, 1.65, 2.15], "Si165": [1.83, 0.99, 2.92], "N278": [1.19, -3.66, -0.64], "N257": [2.26, -0.6, 3.42], "N287": [3.3, 1.39, 2.17], "N273": [-0.66, -0.14, 4.24], "N247": [1.01, 3.72, 2.21], "Si189": [1.02, -0.99, 4.51], "Si212": [0.43, 3.06, 3.77], "N252": [1.43, 1.84, 4.4], "Si210": [3.97, -1.15, 3.11], "Si233": [4.48, 1.47, 3.44]}, "top, those over 0.1 Å from the start": {"H294": [0.0, 0.0, 0.0], "F293": [0.71, 0.97, 1.92], "Si165": [1.92, 0.93, 2.93]}, "end, those over 0.1 Å from the start": {"H294": [0.95, -1.09, 0.19], "F293": [0.73, 0.94, 1.87], "H170": [3.0, 0.07, 0.41], "Si165": [1.92, 0.92, 2.91], "N252": [1.42, 1.81, 4.3]}}, "run_times": ["r²SCAN relaxation in our DFT code (292 atoms): 58 s on 16 vCPUs (AMD EPYC).", "r²SCAN single point with a search for lower states in our DFT code, 6 runs (291 to 293 atoms): 137 to 383 s each on 16 vCPUs (AMD EPYC, Intel Xeon).", "sketches of the reaction's routes from a model of springs: 4 s on 2 vCPUs (AMD EPYC).", "searches for saddles and their ends with a learned potential, and not DFT (293 atoms): 11 s on one shared H100.", "r²SCAN single point in our DFT code, 4 runs (293 atoms): 85 to 188 s each on 16 vCPUs (AMD EPYC, AMD EPYC 9755, Intel Xeon, Intel Xeon 6975P-C).", "r²SCAN relaxation of a reaction's end in our DFT code, 13 runs (291 to 293 atoms): 86 to 966 s each on 16 vCPUs (AMD EPYC, AMD EPYC 9755, AMD EPYC 9R45, Intel Xeon, Intel Xeon 6975P-C).", "search of the reaction's routes with the learned potential PET-MAD (293 atoms): 1,505 s on 16 vCPUs (Intel Xeon).", "r²SCAN elastic band in our DFT code (293 atoms): 4,223 s on 32 vCPUs (AMD EPYC 9755).", "HSE06 relaxation in our DFT code (292 atoms): 342 s on 16 vCPUs (AMD EPYC).", "HSE06 single point with a search for lower states in our DFT code, 2 runs (291 to 292 atoms): 32 to 37 s each on one H200.", "HSE06 relaxation of a reaction's end in our DFT code, 4 runs (292 to 293 atoms): 16 to 40 s each on one H100.", "HSE06 elastic band in our DFT code (293 atoms): 416 s on one H100.", "HSE06 single point with a search for lower states in our DFT code, 4 runs (292 to 293 atoms): 36 to 53 s each on one H100.", "HSE06 relaxation of a reaction's end in our DFT code (291 atoms): 20 s on one H200.", "HISS single point with a search for lower states in our DFT code, 4 runs (292 to 293 atoms): 51 to 55 s each on one H100.", "HISS single point with a search for lower states in our DFT code, 2 runs (291 to 292 atoms): 48 to 59 s each on one H200.", "RPBE single point with a search for lower states in our DFT code, 6 runs (291 to 293 atoms): 109 to 469 s each on 16 vCPUs (AMD EPYC, AMD EPYC 9755, Intel Xeon).", "r²SCAN+rVV10 single point with a search for lower states in our DFT code, 6 runs (291 to 293 atoms): 167 to 843 s each on 16 vCPUs (AMD EPYC, AMD EPYC 9755, Intel Xeon).", "LC-ωPBE single point with a search for lower states in our DFT code, 4 runs (292 to 293 atoms): 71 to 92 s each on one H100.", "LC-ωPBE single point with a search for lower states in our DFT code, 2 runs (291 to 292 atoms): 65 to 80 s each on one H200.", "r²SCAN displacements of hydrogen in our DFT code, 3 runs (293 atoms): 499 to 718 s each on 16 vCPUs (AMD EPYC, Intel Xeon)."]}